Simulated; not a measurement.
{"formula": "BaNiIrP2", "space_group": "I-4m2", "property": "plasma frequency and Fermi velocity", "method": {"name": "r²SCAN", "program": "The DFT code and BoltzTraP2 26.3.1", "known_error": "In our tests on 28 metals, its plasma frequencies missed the measured ones by 13% in the median and were mostly too high, most of all in the magnets Fe and FeSn, at 1.7 and 2.6 times the measured."}, "notes": ["BoltzTraP2 interpolated the bands from 210 irreducible k-points. The sums over the Fermi surface are at 300 K, without spin–orbit coupling. The plasma frequency is Drude's, unscreened. All electrons are taken to have one mean free path λ, which isn't calculated. Correlations that make electrons heavier are left out."], "structure": {"cell": {"a": 3.927, "c": 12.517}, "sites": [["Ba", "2a", 0, 0, 0], ["Ni", "2c", 0, 0.5, 0.25], ["Ir", "2d", 0, 0.5, 0.75], ["P", "4e", 0, 0, 0.3462]], "relaxed_in": "r²SCAN", "starting_structure": "a calculated one from the Open Quantum Materials Database"}, "values": {"plasma_frequency_eV": 4.4, "rms_fermi_velocity_1e5_m_per_s": 4.62, "resistivity_times_mean_free_path_1e-16_ohm_m2": 12.8, "lowest_plasma_frequency_eV": 3.08, "highest_plasma_frequency_eV": 4.92, "resistivity_times_mean_free_path_along_best_axis_1e-16_ohm_m2": 10.1, "resistivity_times_mean_free_path_along_worst_axis_1e-16_ohm_m2": 27.5}, "ground_state": {"method": "r²SCAN", "program": "dft", "energy_above_hull_meV_per_atom": 51, "magnetic_order": "none"}, "notes_on_the_results": {"notes": ["The plasma frequency is 4.92 eV in the ab plane and 3.08 along c, with a root mean square of 4.40. On their own k-mesh, these sums have 0.67 states per eV and atom at the Fermi level.", "The resistivity times λ is 10.1 × 10⁻¹⁶ Ω m² in the ab plane and 27.5 along c, with a harmonic mean of 12.8."]}, "run_times": {"this_property": ["r²SCAN single point with band energies, 3 runs (5 atoms, 512 k-points): from 17 s (bands at 87 k-points) to 28 s (bands at 320 k-points) on 4 vCPUs (AMD EPYC), summing to 71 s.", "BoltzTraP2, band interpolation and Boltzmann transport, 2 runs (5 atoms, 4 bands): 7 s (87 irreducible k-points) and 8 s (210 irreducible k-points) on 4 vCPUs (AMD EPYC).", "Together these used 5.7 vCPU-minutes."]}}